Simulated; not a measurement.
{"formula": "CaAuBi", "space_group": "F-43m", "property": "phonon spectrum", "method": {"name": "harmonic phonons by finite displacements in r²SCAN+rVV10", "program": "The DFT code for the forces and phonopy 4.13 for the interpolation, with our own scripts for the force constants and sums", "known_error": "In our tests on crystals that r²SCAN makes metals without moments, the entropy at 298 K was typically 2% from the measured one and at worst 13% too low (13 crystals), the highest optical frequency at Γ, without any longitudinal shift, typically 4% and at worst 14% (14), and the zone's boundary wasn't tested."}, "notes": ["The force constants are from frozen waves at 6 distinct wavevectors, on a superlattice that is at least 13 Å across.", "The electrons are smeared by 0.15 eV, which weakens any anomaly that comes from the Fermi surface.", "The sums over the modes are given whether or not the crystal survives to each temperature, and leave out anharmonicity, thermal expansion and the electrons' part.", "The k-points can move a metal's low modes far: in our tests a denser mesh raised one by half in one metal, and made a large imaginary one real in another.", "An instability that the Fermi surface causes between the calculated wavevectors could be missed, as could a weak one to a uniform strain.", "The Debye temperature is that of a Debye spectrum with the same mean frequency, and can lie far from the usual one, which rests on the sound waves.", "The dispersion's lines are in the reciprocal axes of the conventional cell, and run from Γ up to the wave that doubles the primitive cell. A point with * is interpolated, which is least sure for the lowest branches, and can make a real mode imaginary.", "The vibrations are calculated without spin–orbit coupling, which can shift them with such heavy atoms."], "caution": "Some of these results are doubtful; see the notes after them.", "structure": {"cell": {"a": 6.866}, "sites": [["Ca", "4a", 0, 0, 0], ["Au", "4c", 0.25, 0.25, 0.25], ["Bi", "4b", 0.5, 0.5, 0.5]], "relaxed_in": "r²SCAN+rVV10", "starting_structure": "a measured one from the Crystallography Open Database"}, "values": {"has_imaginary_modes": false, "highest_frequency_cm-1": 204, "optical_frequencies_at_gamma_cm-1": [89, 89, 89, 182, 182, 182], "frequencies_at_zone_boundary_cm-1": {"L": [45, 45, 66, 92, 92, 96, 178, 178, 204], "X": [55, 55, 79, 82, 82, 82, 187, 187, 192]}, "dispersion_cm-1": {"(ζ, 0, 0)": {"ζ = 0": [0, 0, 0, 89, 89, 89, 182, 182, 182], "ζ = 1/4*": [21, 21, 38, 90, 90, 92, 180, 184, 184], "ζ = 1/2": [37, 37, 64, 89, 89, 96, 180, 187, 187], "ζ = 3/4*": [49, 49, 75, 86, 86, 90, 187, 187, 187], "ζ = 1": [55, 55, 79, 82, 82, 82, 187, 187, 192]}, "(ζ, ζ, 0)": {"ζ = 0": [0, 0, 0, 89, 89, 89, 182, 182, 182], "ζ = 1/4*": [27, 29, 51, 89, 91, 94, 179, 185, 186], "ζ = 1/2": [45, 48, 68, 82, 94, 99, 176, 188, 192], "ζ = 3/4*": [54, 59, 64, 79, 87, 99, 183, 188, 192], "ζ = 1": [55, 55, 79, 82, 82, 82, 187, 187, 192]}, "(ζ, ζ, ζ)": {"ζ = 0": [0, 0, 0, 89, 89, 89, 182, 182, 182], "ζ = 1/8*": [18, 18, 34, 89, 91, 91, 181, 181, 185], "ζ = 1/4*": [32, 32, 59, 88, 93, 93, 180, 180, 192], "ζ = 3/8*": [41, 41, 67, 92, 93, 93, 178, 178, 200], "ζ = 1/2": [45, 45, 66, 92, 92, 96, 178, 178, 204]}}, "density_of_states": {"bin_width_cm-1": 20, "percent_of_modes": [0, 4, 19, 12, 29, 2, 0, 0, 7, 26, 1]}, "mean_frequency_cm-1": 110, "mean_frequency_by_element_cm-1": {"Ca": 176, "Au": 70, "Bi": 83}, "debye_temperature_of_the_mean_frequency_K": 211, "widest_gap_cm-1": 74, "branch_groups": [{"branches": 6, "range_cm-1": [0, 102], "kinetic_energy_percent": {"Bi": 49, "Au": 47}}, {"branches": 3, "range_cm-1": [176, 204], "kinetic_energy_percent": {"Ca": 92}}], "zero_point_energy_meV_per_atom": 20.4, "vibrational_free_energy_meV_per_atom": {"50 K": 19, "100 K": 11, "200 K": -18, "298 K": -59, "600 K": -229, "1000 K": -514}, "vibrational_entropy_J_per_K_mol_atoms": {"50 K": 8.6, "100 K": 20.0, "200 K": 35.2, "298 K": 44.8, "600 K": 61.9, "1000 K": 74.6}, "isochoric_heat_capacity_J_per_K_mol_atoms": {"50 K": 12.9, "100 K": 19.9, "200 K": 23.4, "298 K": 24.2, "600 K": 24.8, "1000 K": 24.9}, "isochoric_specific_heat_at_298_K_J_per_g_K": 0.163, "mean_on_site_force_constant_N_per_m": {"Ca": 76, "Au": 69, "Bi": 94}, "rms_displacement_along_one_axis_at_298_K_Å": {"Ca": 0.105, "Au": 0.111, "Bi": 0.089}, "rms_displacement_along_one_axis_at_0_K_Å": {"Ca": 0.052, "Au": 0.038, "Bi": 0.033}}, "ground_state": {"method": "r²SCAN+rVV10", "program": "dft", "energy_above_hull_meV_per_atom": 0, "magnetic_order": "none"}, "notes_on_the_results": {"notes": ["The zone's boundary is listed only where a wave doubles the cell. The softest mode there has 69% of its kinetic energy on Au and 25% on Bi, and moves the atoms mostly across the wavevector. Au moves furthest.", "It's calculated as a metal, without LO–TO splitting, so if the real crystal has a gap, the top of each band of modes may be too low.", "The remaining notes are on the crystal's structure and ground state.", "Learned potentials relaxed some other structures of this formula and put them higher, and DFT didn't calculate them, so one may still be lower."]}, "run_times": {"this_property": ["r²SCAN+rVV10 single point (3 atoms, 12×12×12 k-mesh): 18 s on 4 vCPUs (Intel Xeon).", "r²SCAN+rVV10 single point, 14 runs: from 18 s (3 atoms, 12×12×12 k-mesh) to 58 s (12 atoms, 432 k-points) on 16 vCPUs, summing to 7.9 min.", "phonopy, phonon spectrum and thermal properties from given force constants (3 atoms): 2 s on 4 vCPUs (AMD EPYC).", "phonopy, phonon density of states from given force constants (3 atoms): 2 s on 4 vCPUs (AMD EPYC).", "phonopy, phonon dispersion from given force constants (3 atoms): 2 s on 4 vCPUs (AMD EPYC).", "Together these used 2.1 vCPU-hours."]}}